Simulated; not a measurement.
{"formula": "AgScTe2", "space_group": "P2/m", "property": "relaxed structure and formation energy", "method": {"name": "r²SCAN+rVV10", "program": "dft"}, "notes": ["A learned potential took the relaxation's first steps, and DFT finished it. No distortion of lower symmetry was looked for, except any that an order of spins or orbitals brings, so the crystal may be unstable against one.", "The values with spin–orbit coupling rest on a further run, with no atom moved. All the others leave it out.", "The hull is built from a list of measured and predicted phases of these elements, in the same method. Most of those were relaxed by a learned potential and then loosely by DFT, which in a few left the potential's cell as it was.", "In our tests the cohesive energies of 22 transition metals missed by 0.4 eV per atom on average, and a compound carries its elements' errors in proportion.", "A label such as Sc1 counts that element's sites, in the structure's order.", "The formation energy is relative to fcc Ag, hcp Sc (ferromagnetic in r²SCAN+rVV10, unlike the real metal; the moments lower that metal by about 40 meV per Sc atom) and trigonal Te.", "r²SCAN+rVV10 puts Cu's and Ag's filled d levels too high, so such a compound's gap is typically 0.6 to 1.1 eV too narrow, and can close.", "With spin–orbit coupling a gap in r²SCAN+rVV10 is usually too narrow, so it needn't be nearer the real one than the gap without."], "caution": "Some of these results are doubtful; see the notes after them.", "structure": {"cell": {"a": 7.315, "b": 4.242, "c": 7.366, "beta": 90.44}, "sites": [["Ag", "2m", 0.3239, 0, 0.5886], ["Sc", "1a", 0, 0, 0], ["Sc", "1e", 0.5, 0.5, 0], ["Te", "2m", 0.33, 0, 0.2175], ["Te", "2n", 0.1565, 0.5, 0.7736]], "relaxed_in": "r²SCAN+rVV10", "before_relaxation": {"source": "a calculated one from the Alexandria database", "space_group": "P2/m", "cell": {"a": 7.372, "b": 4.288, "c": 7.455, "beta": 90.09}, "sites": [["Ag", "2m", 0.3224, 0, 0.589], ["Sc", "1a", 0, 0, 0], ["Sc", "1e", 0.5, 0.5, 0], ["Te", "2m", 0.3299, 0, 0.2167], ["Te", "2n", 0.1588, 0.5, 0.778]]}}, "values": {"formation_energy_eV_per_atom": -0.889, "energy_above_hull_meV_per_atom": 43, "cohesive_energy_eV_per_atom": 3.99, "band_gap_eV": 0.55, "gap_is_direct": false, "least_direct_gap_eV": 0.93, "density_g_per_cm3": 5.93, "volume_Å3_per_atom": 28.57, "magnetic_order": "none", "formation_energy_with_spin_orbit_eV_per_atom": -0.879, "band_gap_with_spin_orbit_eV": 0.29, "least_direct_gap_with_spin_orbit_eV": 0.67, "dimensions_of_bonding": 3, "is_polar": false, "nearest_neighbours_Å": {"Ag–Te": 2.73, "Sc–Te": 2.89}, "neighbours": {"Ag": "4 Te (1 at 2.73, 2 at 2.81 and 1 at 2.90 Å) and 1 Ag at 2.90 Å [AgTe₄ tetrahedron, angles 98 to 120°]", "Sc1": "6 Te (2 at 2.89 and 4 at 2.94 Å) [ScTe₆ octahedron]", "Sc2": "6 Te (4 at 2.94 and 2 at 3.01 Å) [ScTe₆ octahedron, angles 87 to 93°]", "Te1": "2 Ag at 2.73 and 2.90 Å and 3 Sc (1 at 2.89 and 2 at 2.94 Å)", "Te2": "2 Ag at 2.81 Å and 3 Sc (2 at 2.94 and 1 at 3.01 Å)"}, "shortest_distances_of_other_pairs_Å": {"Ag–Sc": 3.86}, "lowest_mixture_of_other_formulas": [{"formula": "Sc2Te3", "space_group": "Fddd", "share_of_atoms": 0.625, "formation_energy_eV_per_atom": -1.442, "structure_is_from": "the Materials Project"}, {"formula": "Ag2Te", "space_group": "P2_1/c", "share_of_atoms": 0.375, "formation_energy_eV_per_atom": -0.081, "structure_is_from": "the Materials Project"}], "energy_above_that_mixture_meV_per_atom": 43}, "notes_on_the_results": {"notes": ["With a gap as narrow as this crystal's, r²SCAN+rVV10 can put the wrong valley lowest, as it does in Ge.", "Through its 4 Te, Ag shares edges with 1 Ag and 3 Sc, and corners with 2 Ag (Ag–Te–Ag 98°) and 6 Sc. Through its 6 Te, Sc1 shares edges with 2 Ag and 6 Sc, and corners with 8 Ag. Through its 6 Te, Sc2 shares edges with 4 Ag and 6 Sc, and corners with 4 Ag.", "Another structure of this formula, one built by analogy with a form of AgScSe₂, in space group P-3m1, lies 39 meV per atom below the crystal. That structure has a formation energy of −0.928 eV per atom and 26.0 Å³ per atom, and is listed with 4 atoms in its primitive cell. On its own mesh of k-points, that structure's gap is 0.5 eV in r²SCAN+rVV10 (a full calculation, which looks between those k-points, may find it up to 1 eV narrower, or closed).", "No moments survive from a start with parallel spins.", "The band gap is indirect, from Γ to the zone-boundary point k = (0.5, 0.5, −0.5). The least direct gap lies at Γ. Here k is in the reciprocal axes of the conventional cell."], "on_the_method": {"known_error": "On compounds with a large volume per atom in our tests, it missed measured formation enthalpies by 0.06 eV per atom and volumes by 1.7% on average. Its competing phases and elements may have used any of our builds. Put on one zero, their energies agreed within 0.13 meV per atom in nine of ten, but about one magnetic run in fifty ended in another state."}}, "run_times": {"relaxation_and_ground_state": ["The learned potential PET-MAD, first guess at the structure, which DFT may not use (8 atoms): 12 s on 4 vCPUs (AMD EPYC).", "r²SCAN+rVV10 single point, 4 runs (8 atoms): from 15 s (48 k-points) to 23 s (168 k-points) on 4 vCPUs (Intel Xeon), summing to 79 s.", "r²SCAN+rVV10 relaxation (8 atoms, 80 k-points, 5 steps): 13 s on 16 vCPUs (AMD EPYC).", "r²SCAN+rVV10 single point with band energies (8 atoms, 90 k-points, bands at 177 k-points): 8 s on 16 vCPUs (AMD EPYC).", "r²SCAN+rVV10 single point with band energies (8 atoms, 90 k-points, bands at 16 k-points): 11 s on 4 vCPUs (Intel Xeon).", "r²SCAN+rVV10+SOC single point with band energies, 2 runs (8 atoms, 48 k-points): 10 s (bands at 13 k-points) and 10 s (with a search for the band edges over many further k-points) on 16 vCPUs (AMD EPYC).", "Together these used 18 vCPU-minutes."]}}